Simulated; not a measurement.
{"series": "dissociative adsorption, as the reaction changes (crystal: Si₀.₂₅Ge₀.₇₅; face: (001)-2×1; cover of the other sites: none; strain: that of growth on Si; at the two atoms of one dimer (bare Si and bare Si))", "what_changes": "the reaction", "about": "These values are gathered from the members' own records, and the series may have further members that aren't given here. A pair of members is compared in the methods that have both. The methods disagree on it if two put it in opposite orders, each by more than any stated margin, and it's otherwise too close to tell if one is within that margin. Signs are counted likewise. A percentage is null where the mean size is within the margin. Agreement between methods doesn't show that they're right.", "quantities": [{"quantity": "the barrier from the lowest earlier minimum on the surface to the saddle, in eV", "methods_and_checks": ["Plane-wave PAW DFT on slabs in the DFT code, with no zero-point terms. A learned potential proposed the structures, r²SCAN+rVV10 converged them, and any other method is a single point on those. This sort of step missed our check against measurements. Against 3 measured activation energies of hydrides' and HCl's sticking on Si(001) and Ge(001), with zero-point terms added and the lowest of our mechanisms for each, r²SCAN+rVV10 was off by 0.33 eV on average (98% of their mean size), and too low in each. On the same structures the error was 0.26 eV (77%) in HSE06-D3(BJ), 0.21 eV (62%) in rev-vdW-DF2, 0.19 eV (57%) in RPBE. An apparent activation energy of sticking is only a rough measure of the saddle's energy from the gas. RPBE has no dispersion term, so can put a state that dispersion binds, as it does a large adsorbed molecule, far too high. The methods' agreement is therefore also counted without it."], "members": [{"member": "AsH₃(g) → AsH₂* + H*", "r²SCAN+rVV10": 0.58, "HSE06-D3(BJ)": 0.66, "rev-vdW-DF2": 0.56, "RPBE": 0.54}, {"member": "BH₃(g) → BH₂* + H*", "note": "Its own record lists a doubt. In its lowest product a fragment is also bonded to a further atom of the surface, and other members may have missed such a form.", "r²SCAN+rVV10": 0.08, "HSE06-D3(BJ)": 0.08, "rev-vdW-DF2": 0.08, "RPBE": 0.09}, {"member": "GeH₄(g) → GeH₃* + H*", "note": "Only a part of the step has a saddle."}, {"member": "PH₃(g) → PH₂* + H*", "r²SCAN+rVV10": 0.72, "HSE06-D3(BJ)": 0.81, "rev-vdW-DF2": 0.71, "RPBE": 0.68}, {"member": "SiH₂Cl₂(g) → SiHCl₂* + H*", "note": "Its own record lists a doubt.", "r²SCAN+rVV10": 0.18, "HSE06-D3(BJ)": 0.2, "rev-vdW-DF2": 0.25, "RPBE": 0.29}, {"member": "SiH₃CH₃(g) → SiH₂CH₃* + H*", "note": "Its own record lists a doubt.", "r²SCAN+rVV10": 0.31, "HSE06-D3(BJ)": 0.35, "rev-vdW-DF2": 0.39, "RPBE": 0.39}, {"member": "SiH₄(g) → SiH₃* + H*", "r²SCAN+rVV10": 0.28, "HSE06-D3(BJ)": 0.33, "rev-vdW-DF2": 0.38, "RPBE": 0.36}, {"member": "Si₂H₆(g) → Si₂H₅* + H*", "r²SCAN+rVV10": 0.27, "HSE06-D3(BJ)": 0.34, "rev-vdW-DF2": 0.34, "RPBE": 0.19}], "agreement": {"margin": 0.03, "all methods but RPBE": {"on_each_member's_sign": {"agree": 7, "disagree": 0}, "on_each_pair's_order": {"agree": 18, "disagree": 0, "too_close_to_tell": 3}}, "all methods": {"on_each_member's_sign": {"agree": 7, "disagree": 0}, "on_each_pair's_order": {"agree": 17, "disagree": 1, "too_close_to_tell": 3}}, "HSE06-D3(BJ) against r²SCAN+rVV10": {"on_each_member's_sign": {"agree": 7, "disagree": 0}, "on_each_pair's_order": {"agree": 18, "disagree": 0, "too_close_to_tell": 3}, "mean_difference": 0.05, "mean_absolute_difference_as_percent_of_the_mean_size": 14.5, "mean_absolute_difference_in_changes_between_members_as_percent_of_their_mean_size": 15.2}, "rev-vdW-DF2 against r²SCAN+rVV10": {"on_each_member's_sign": {"agree": 7, "disagree": 0}, "on_each_pair's_order": {"agree": 19, "disagree": 0, "too_close_to_tell": 2}, "mean_difference": 0.0414, "mean_absolute_difference_as_percent_of_the_mean_size": 14.5, "mean_absolute_difference_in_changes_between_members_as_percent_of_their_mean_size": 22.1}, "RPBE against r²SCAN+rVV10": {"on_each_member's_sign": {"agree": 7, "disagree": 0}, "on_each_pair's_order": {"agree": 18, "disagree": 1, "too_close_to_tell": 2}, "mean_difference": 0.0171, "mean_absolute_difference_as_percent_of_the_mean_size": 18.2, "mean_absolute_difference_in_changes_between_members_as_percent_of_their_mean_size": 33.7}}}, {"quantity": "the largest rise on the whole way from the reactants to the products, any desorption included, in eV", "methods_and_checks": ["Plane-wave PAW DFT on slabs in the DFT code, with no zero-point terms. A learned potential proposed the structures, r²SCAN+rVV10 converged them, and any other method is a single point on those. This sort of step missed our check against measurements. Against 3 measured activation energies of hydrides' and HCl's sticking on Si(001) and Ge(001), with zero-point terms added and the lowest of our mechanisms for each, r²SCAN+rVV10 was off by 0.33 eV on average (98% of their mean size), and too low in each. On the same structures the error was 0.26 eV (77%) in HSE06-D3(BJ), 0.21 eV (62%) in rev-vdW-DF2, 0.19 eV (57%) in RPBE. An apparent activation energy of sticking is only a rough measure of the saddle's energy from the gas. RPBE has no dispersion term, so can put a state that dispersion binds, as it does a large adsorbed molecule, far too high. The methods' agreement is therefore also counted without it."], "members": [{"member": "AsH₃(g) → AsH₂* + H*", "r²SCAN+rVV10": 0.58, "HSE06-D3(BJ)": 0.66, "rev-vdW-DF2": 0.56, "RPBE": 0.54}, {"member": "BH₃(g) → BH₂* + H*", "note": "Its own record lists a doubt. In its lowest product a fragment is also bonded to a further atom of the surface, and other members may have missed such a form.", "r²SCAN+rVV10": 0.08, "HSE06-D3(BJ)": 0.08, "rev-vdW-DF2": 0.08, "RPBE": 0.09}, {"member": "GeH₄(g) → GeH₃* + H*", "note": "Only a part of the step has a saddle."}, {"member": "PH₃(g) → PH₂* + H*", "r²SCAN+rVV10": 0.72, "HSE06-D3(BJ)": 0.81, "rev-vdW-DF2": 0.71, "RPBE": 0.68}, {"member": "SiH₂Cl₂(g) → SiHCl₂* + H*", "note": "Its own record lists a doubt.", "r²SCAN+rVV10": 0.18, "HSE06-D3(BJ)": 0.2, "rev-vdW-DF2": 0.25, "RPBE": 0.45}, {"member": "SiH₃CH₃(g) → SiH₂CH₃* + H*", "note": "Its own record lists a doubt.", "r²SCAN+rVV10": 0.31, "HSE06-D3(BJ)": 0.35, "rev-vdW-DF2": 0.39, "RPBE": 0.42}, {"member": "SiH₄(g) → SiH₃* + H*", "r²SCAN+rVV10": 0.28, "HSE06-D3(BJ)": 0.33, "rev-vdW-DF2": 0.38, "RPBE": 0.44}, {"member": "Si₂H₆(g) → Si₂H₅* + H*", "r²SCAN+rVV10": 0.27, "HSE06-D3(BJ)": 0.34, "rev-vdW-DF2": 0.34, "RPBE": 0.38}], "agreement": {"margin": 0.03, "all methods but RPBE": {"on_each_member's_sign": {"agree": 7, "disagree": 0}, "on_each_pair's_order": {"agree": 18, "disagree": 0, "too_close_to_tell": 3}}, "all methods": {"on_each_member's_sign": {"agree": 7, "disagree": 0}, "on_each_pair's_order": {"agree": 15, "disagree": 1, "too_close_to_tell": 5}}, "HSE06-D3(BJ) against r²SCAN+rVV10": {"on_each_member's_sign": {"agree": 7, "disagree": 0}, "on_each_pair's_order": {"agree": 18, "disagree": 0, "too_close_to_tell": 3}, "mean_difference": 0.05, "mean_absolute_difference_as_percent_of_the_mean_size": 14.5, "mean_absolute_difference_in_changes_between_members_as_percent_of_their_mean_size": 15.2}, "rev-vdW-DF2 against r²SCAN+rVV10": {"on_each_member's_sign": {"agree": 7, "disagree": 0}, "on_each_pair's_order": {"agree": 19, "disagree": 0, "too_close_to_tell": 2}, "mean_difference": 0.0414, "mean_absolute_difference_as_percent_of_the_mean_size": 14.5, "mean_absolute_difference_in_changes_between_members_as_percent_of_their_mean_size": 22.1}, "RPBE against r²SCAN+rVV10": {"on_each_member's_sign": {"agree": 7, "disagree": 0}, "on_each_pair's_order": {"agree": 16, "disagree": 1, "too_close_to_tell": 4}, "mean_difference": 0.0829, "mean_absolute_difference_as_percent_of_the_mean_size": 30.6, "mean_absolute_difference_in_changes_between_members_as_percent_of_their_mean_size": 51.8}}}, {"quantity": "the saddle's energy from the gas, in eV", "methods_and_checks": ["Plane-wave PAW DFT on slabs in the DFT code, with no zero-point terms. A learned potential proposed the structures, r²SCAN+rVV10 converged them, and any other method is a single point on those. This sort of step missed our check against measurements. Against 3 measured activation energies of hydrides' and HCl's sticking on Si(001) and Ge(001), with zero-point terms added and the lowest of our mechanisms for each, r²SCAN+rVV10 was off by 0.33 eV on average (98% of their mean size), and too low in each. On the same structures the error was 0.26 eV (77%) in HSE06-D3(BJ), 0.21 eV (62%) in rev-vdW-DF2, 0.19 eV (57%) in RPBE. An apparent activation energy of sticking is only a rough measure of the saddle's energy from the gas. RPBE has no dispersion term, so can put a state that dispersion binds, as it does a large adsorbed molecule, far too high. The methods' agreement is therefore also counted without it."], "members": [{"member": "AsH₃(g) → AsH₂* + H*", "r²SCAN+rVV10": -0.35, "HSE06-D3(BJ)": -0.46, "rev-vdW-DF2": -0.16, "RPBE": 0.24}, {"member": "BH₃(g) → BH₂* + H*", "note": "Its own record lists a doubt. In its lowest product a fragment is also bonded to a further atom of the surface, and other members may have missed such a form.", "r²SCAN+rVV10": -2.03, "HSE06-D3(BJ)": -1.98, "rev-vdW-DF2": -1.75, "RPBE": -1.44}, {"member": "GeH₄(g) → GeH₃* + H*", "note": "Only a part of the step has a saddle."}, {"member": "PH₃(g) → PH₂* + H*", "r²SCAN+rVV10": -0.5, "HSE06-D3(BJ)": -0.53, "rev-vdW-DF2": -0.3, "RPBE": 0.1}, {"member": "SiH₂Cl₂(g) → SiHCl₂* + H*", "note": "Its own record lists a doubt.", "r²SCAN+rVV10": -0.2, "HSE06-D3(BJ)": -0.33, "rev-vdW-DF2": -0.08, "RPBE": 0.45}, {"member": "SiH₃CH₃(g) → SiH₂CH₃* + H*", "note": "Its own record lists a doubt.", "r²SCAN+rVV10": -0.21, "HSE06-D3(BJ)": -0.28, "rev-vdW-DF2": -0.04, "RPBE": 0.42}, {"member": "SiH₄(g) → SiH₃* + H*", "r²SCAN+rVV10": -0.08, "HSE06-D3(BJ)": -0.13, "rev-vdW-DF2": 0.09, "RPBE": 0.44}, {"member": "Si₂H₆(g) → Si₂H₅* + H*", "r²SCAN+rVV10": -0.37, "HSE06-D3(BJ)": -0.51, "rev-vdW-DF2": -0.21, "RPBE": 0.38}], "agreement": {"margin": 0.03, "all methods but RPBE": {"on_each_member's_sign": {"agree": 6, "disagree": 1}, "on_each_pair's_order": {"agree": 18, "disagree": 0, "too_close_to_tell": 3}}, "all methods": {"on_each_member's_sign": {"agree": 1, "disagree": 6}, "on_each_pair's_order": {"agree": 16, "disagree": 1, "too_close_to_tell": 4}}, "HSE06-D3(BJ) against r²SCAN+rVV10": {"on_each_member's_sign": {"agree": 7, "disagree": 0}, "on_each_pair's_order": {"agree": 18, "disagree": 0, "too_close_to_tell": 3}, "mean_difference": -0.0686, "mean_absolute_difference_as_percent_of_the_mean_size": 15.5, "mean_absolute_difference_in_changes_between_members_as_percent_of_their_mean_size": 12.6}, "rev-vdW-DF2 against r²SCAN+rVV10": {"on_each_member's_sign": {"agree": 6, "disagree": 1}, "on_each_pair's_order": {"agree": 19, "disagree": 0, "too_close_to_tell": 2}, "mean_difference": 0.184, "mean_absolute_difference_as_percent_of_the_mean_size": 34.5, "mean_absolute_difference_in_changes_between_members_as_percent_of_their_mean_size": 8.8}, "RPBE against r²SCAN+rVV10": {"on_each_member's_sign": {"agree": 1, "disagree": 6}, "on_each_pair's_order": {"agree": 17, "disagree": 0, "too_close_to_tell": 4}, "mean_difference": 0.619, "mean_absolute_difference_as_percent_of_the_mean_size": 115.8, "mean_absolute_difference_in_changes_between_members_as_percent_of_their_mean_size": 12.9}}}, {"quantity": "the adsorption energy, in eV", "methods_and_checks": ["Plane-wave PAW DFT on slabs in the DFT code, with no zero-point terms. A learned potential proposed the structures, r²SCAN+rVV10 converged them, and any other method is a single point on those. This sort of step missed our check against measurements. Against 3 measured activation energies of hydrides' and HCl's sticking on Si(001) and Ge(001), with zero-point terms added and the lowest of our mechanisms for each, r²SCAN+rVV10 was off by 0.33 eV on average (98% of their mean size), and too low in each. On the same structures the error was 0.26 eV (77%) in HSE06-D3(BJ), 0.21 eV (62%) in rev-vdW-DF2, 0.19 eV (57%) in RPBE. An apparent activation energy of sticking is only a rough measure of the saddle's energy from the gas. RPBE has no dispersion term, so can put a state that dispersion binds, as it does a large adsorbed molecule, far too high. The methods' agreement is therefore also counted without it."], "members": [{"member": "AsH₃(g) → AsH₂* + H*", "r²SCAN+rVV10": -0.93, "HSE06-D3(BJ)": -1.12, "rev-vdW-DF2": -0.73, "RPBE": -0.3}, {"member": "BH₃(g) → BH₂* + H*", "note": "Its own record lists a doubt. In its lowest product a fragment is also bonded to a further atom of the surface, and other members may have missed such a form.", "r²SCAN+rVV10": -2.11, "HSE06-D3(BJ)": -2.06, "rev-vdW-DF2": -1.83, "RPBE": -1.53}, {"member": "GeH₄(g) → GeH₃* + H*", "note": "Its own record lists a doubt.", "r²SCAN+rVV10": -0.42, "HSE06-D3(BJ)": -0.53, "rev-vdW-DF2": -0.33, "RPBE": 0.18}, {"member": "PH₃(g) → PH₂* + H*", "r²SCAN+rVV10": -1.22, "HSE06-D3(BJ)": -1.34, "rev-vdW-DF2": -1.01, "RPBE": -0.58}, {"member": "SiH₂Cl₂(g) → SiHCl₂* + H*", "note": "Its own record lists a doubt.", "r²SCAN+rVV10": -0.38, "HSE06-D3(BJ)": -0.53, "rev-vdW-DF2": -0.33, "RPBE": 0.16}, {"member": "SiH₃CH₃(g) → SiH₂CH₃* + H*", "note": "Its own record lists a doubt.", "r²SCAN+rVV10": -0.52, "HSE06-D3(BJ)": -0.63, "rev-vdW-DF2": -0.42, "RPBE": 0.04}, {"member": "SiH₄(g) → SiH₃* + H*", "r²SCAN+rVV10": -0.36, "HSE06-D3(BJ)": -0.46, "rev-vdW-DF2": -0.29, "RPBE": 0.07}, {"member": "Si₂H₆(g) → Si₂H₅* + H*", "r²SCAN+rVV10": -0.64, "HSE06-D3(BJ)": -0.84, "rev-vdW-DF2": -0.55, "RPBE": 0.19}], "agreement": {"margin": 0.03, "all methods but RPBE": {"on_each_member's_sign": {"agree": 8, "disagree": 0}, "on_each_pair's_order": {"agree": 26, "disagree": 0, "too_close_to_tell": 2}}, "all methods": {"on_each_member's_sign": {"agree": 3, "disagree": 5}, "on_each_pair's_order": {"agree": 20, "disagree": 4, "too_close_to_tell": 4}}, "HSE06-D3(BJ) against r²SCAN+rVV10": {"on_each_member's_sign": {"agree": 8, "disagree": 0}, "on_each_pair's_order": {"agree": 26, "disagree": 0, "too_close_to_tell": 2}, "mean_difference": -0.116, "mean_absolute_difference_as_percent_of_the_mean_size": 15.7, "mean_absolute_difference_in_changes_between_members_as_percent_of_their_mean_size": 12.9}, "rev-vdW-DF2 against r²SCAN+rVV10": {"on_each_member's_sign": {"agree": 8, "disagree": 0}, "on_each_pair's_order": {"agree": 26, "disagree": 0, "too_close_to_tell": 2}, "mean_difference": 0.136, "mean_absolute_difference_as_percent_of_the_mean_size": 16.6, "mean_absolute_difference_in_changes_between_members_as_percent_of_their_mean_size": 14.6}, "RPBE against r²SCAN+rVV10": {"on_each_member's_sign": {"agree": 3, "disagree": 5}, "on_each_pair's_order": {"agree": 20, "disagree": 3, "too_close_to_tell": 5}, "mean_difference": 0.601, "mean_absolute_difference_as_percent_of_the_mean_size": 73.1, "mean_absolute_difference_in_changes_between_members_as_percent_of_their_mean_size": 19.5}}}, {"quantity": "the reaction energy, in eV", "methods_and_checks": ["Plane-wave PAW DFT on slabs in the DFT code, with no zero-point terms. A learned potential proposed the structures, r²SCAN+rVV10 converged them, and any other method is a single point on those. This sort of step missed our check against measurements. Against 3 measured activation energies of hydrides' and HCl's sticking on Si(001) and Ge(001), with zero-point terms added and the lowest of our mechanisms for each, r²SCAN+rVV10 was off by 0.33 eV on average (98% of their mean size), and too low in each. On the same structures the error was 0.26 eV (77%) in HSE06-D3(BJ), 0.21 eV (62%) in rev-vdW-DF2, 0.19 eV (57%) in RPBE. An apparent activation energy of sticking is only a rough measure of the saddle's energy from the gas. RPBE has no dispersion term, so can put a state that dispersion binds, as it does a large adsorbed molecule, far too high. The methods' agreement is therefore also counted without it."], "members": [{"member": "AsH₃(g) → AsH₂* + H*", "r²SCAN+rVV10": -2.43, "HSE06-D3(BJ)": -2.51, "rev-vdW-DF2": -2.12, "RPBE": -1.7}, {"member": "BH₃(g) → BH₂* + H*", "note": "Its own record lists a doubt. In its lowest product a fragment is also bonded to a further atom of the surface, and other members may have missed such a form.", "r²SCAN+rVV10": -2.32, "HSE06-D3(BJ)": -2.24, "rev-vdW-DF2": -2.08, "RPBE": -1.7}, {"member": "GeH₄(g) → GeH₃* + H*", "note": "Its own record lists a doubt.", "r²SCAN+rVV10": -2.32, "HSE06-D3(BJ)": -2.38, "rev-vdW-DF2": -2.02, "RPBE": -1.64}, {"member": "PH₃(g) → PH₂* + H*", "r²SCAN+rVV10": -2.3, "HSE06-D3(BJ)": -2.34, "rev-vdW-DF2": -1.99, "RPBE": -1.6}, {"member": "SiH₂Cl₂(g) → SiHCl₂* + H*", "note": "Its own record lists a doubt. In RPBE another of its products lies lower.", "r²SCAN+rVV10": -2.41, "HSE06-D3(BJ)": -2.55, "rev-vdW-DF2": -2.13, "RPBE": -1.46}, {"member": "SiH₃CH₃(g) → SiH₂CH₃* + H*", "note": "Its own record lists a doubt.", "r²SCAN+rVV10": -2.31, "HSE06-D3(BJ)": -2.4, "rev-vdW-DF2": -2.0, "RPBE": -1.46}, {"member": "SiH₄(g) → SiH₃* + H*", "r²SCAN+rVV10": -2.19, "HSE06-D3(BJ)": -2.24, "rev-vdW-DF2": -1.89, "RPBE": -1.55}, {"member": "Si₂H₆(g) → Si₂H₅* + H*", "r²SCAN+rVV10": -2.5, "HSE06-D3(BJ)": -2.64, "rev-vdW-DF2": -2.17, "RPBE": -1.48}], "agreement": {"margin": 0.03, "all methods but RPBE": {"on_each_member's_sign": {"agree": 8, "disagree": 0}, "on_each_pair's_order": {"agree": 20, "disagree": 3, "too_close_to_tell": 5}}, "all methods": {"on_each_member's_sign": {"agree": 8, "disagree": 0}, "on_each_pair's_order": {"agree": 6, "disagree": 15, "too_close_to_tell": 7}}, "HSE06-D3(BJ) against r²SCAN+rVV10": {"on_each_member's_sign": {"agree": 8, "disagree": 0}, "on_each_pair's_order": {"agree": 20, "disagree": 0, "too_close_to_tell": 8}, "mean_difference": -0.065, "mean_absolute_difference_as_percent_of_the_mean_size": 3.6, "mean_absolute_difference_in_changes_between_members_as_percent_of_their_mean_size": 69.9}, "rev-vdW-DF2 against r²SCAN+rVV10": {"on_each_member's_sign": {"agree": 8, "disagree": 0}, "on_each_pair's_order": {"agree": 21, "disagree": 0, "too_close_to_tell": 7}, "mean_difference": 0.297, "mean_absolute_difference_as_percent_of_the_mean_size": 12.7, "mean_absolute_difference_in_changes_between_members_as_percent_of_their_mean_size": 26.3}, "RPBE against r²SCAN+rVV10": {"on_each_member's_sign": {"agree": 8, "disagree": 0}, "on_each_pair's_order": {"agree": 7, "disagree": 10, "too_close_to_tell": 11}, "mean_difference": 0.774, "mean_absolute_difference_as_percent_of_the_mean_size": 33.0, "mean_absolute_difference_in_changes_between_members_as_percent_of_their_mean_size": 156.7}}}]}